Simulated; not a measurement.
{"formula": "Ba2MnTaO6", "space_group": "I4/mmm", "property": "electronic permittivity and Born charges", "method": {"name": "HSE06 perturbation theory, with the ions held, on the structure from r²SCAN+U (U = 1.7 eV on Mn), in its magnetic order and averaged over that order's domains", "program": "dft", "known_error": "In our tests of HSE06 on 15 magnetic insulators, beside four in which it gave no value or didn't finish, the electronic permittivity was typically 6% from the measured one, and no crystal's mean error was much over 10%, except in two compounds of Eu, whose values were 20 and 51% too high."}, "notes": ["The indices and the reflectance, at normal incidence, hold well below the gap and above the vibrations, and the polarisability is by Clausius and Mossotti's relation. A single permittivity is a mean over directions, and the single index and the reflectance follow from the mean electronic permittivity. The principal indices are listed lowest first, and the birefringence is their spread.", "Tensors have x along a and y in the plane of a and b, and a Born tensor is that of the atom at its site's listed position, with a row for each direction of the field. An element's sites are numbered in the structure's order.", "The structure's stability wasn't tested in HSE06.", "The values leave out spin–orbit coupling.", "The remaining notes are on the crystal's structure and ground state.", "In our tests on oxides, the gap in r²SCAN with a U missed measured ones by 0.5 eV on average, and was about as often too wide as too narrow.", "r²SCAN+U can choose the wrong magnetic order, or give one to a crystal that really has none."], "caution": "Some of these results are doubtful; see the notes after them.", "structure": {"cell": {"a": 5.592, "c": 8.615}, "sites": [["Ba", "4d", 0, 0.5, 0.25], ["Mn", "2a", 0, 0, 0], ["Ta", "2b", 0, 0, 0.5], ["O", "4e", 0, 0, 0.2712], ["O", "8h", 0.2462, 0.2462, 0]], "relaxed_in": "r²SCAN+U (U = 1.7 eV on Mn)", "starting_structure": "a calculated one from the Materials Project"}, "values": {"electronic_permittivity": 4.72, "refractive_index": 2.17, "principal_refractive_indices": [2.072, 2.219, 2.219], "birefringence": 0.147, "reflectance_below_the_gap": 0.136, "electronic_polarisability_Å3_per_formula_unit": 17.8, "electronic_permittivity_tensor": [[4.93, 0, 0], [0, 4.93, 0], [0, 0, 4.29]], "born_charges_e": [{"site": "Ba", "mean": 2.78, "tensor": [[2.77, 0, 0], [0, 2.77, 0], [0, 0, 2.78]]}, {"site": "Mn", "mean": 4.18, "tensor": [[4.63, 0, 0], [0, 4.63, 0], [0, 0, 3.29]]}, {"site": "Ta", "mean": 7.19, "tensor": [[7.52, 0, 0], [0, 7.52, 0], [0, 0, 6.54]]}, {"site": "O1", "mean": -2.79, "tensor": [[-2.15, 0, 0], [0, -2.15, 0], [0, 0, -4.07]]}, {"site": "O2", "mean": -2.84, "tensor": [[-3.35, -1.63, 0], [-1.63, -3.35, 0], [0, 0, -1.81]]}]}, "ground_state": {"method": "r²SCAN+U", "program": "dft", "energy_above_hull_meV_per_atom": 2, "magnetic_order": "antiferromagnetic"}, "notes_on_the_results": {"notes": ["Where the gap without exact exchange is narrow or closed, as it is here, HSE06's electronic permittivity can be far off.", "The remaining notes are on the crystal's structure and ground state.", "In rougher runs, whose k-points may differ, another magnetic order lies only 1.7 meV per Mn above the one that is given, and has a gap in r²SCAN+U that is about 0.8 eV wider."]}, "run_times": {"this_property": ["HSE06 single point (20 atoms, 32 k-points, spin-polarised): 2.6 min on 16 vCPUs (AMD EPYC).", "HSE06 DFPT permittivity and Born charges with their ground state (20 atoms, 32 k-points, further k-points of its own for the field's response, spin-polarised): 3.9 min on 32 vCPUs (AMD EPYC).", "Together these used 2.8 vCPU-hours."]}}